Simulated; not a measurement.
{"formula": "Sc2IrAu", "space_group": "P4/mmm", "property": "Mössbauer parameters", "of": {"nucleus": "197Au"}, "method": {"name": "r²SCAN", "program": "dft", "known_error": "Those of linear gold(I) were 11 to 38% too small, and those of square-planar gold(III) up to 1.9 mm/s off, most of all where the measured one is near zero."}, "notes": ["Spin–orbit coupling is left out, which can move the gradients at and beside Ir and Au. In our tests it moved some heavy elements' by next to nothing, and Bi's in Bi₂Se₃ by over half.", "The line was fitted to shifts from −1.47 to +2.45 mm/s, so one outside that range may be further off."], "caution": "Some of these results are doubtful; see the notes after them.", "structure": {"cell": {"a": 4.721, "c": 3.213}, "sites": [["Sc", "2e", 0, 0.5, 0.5], ["Ir", "1a", 0, 0, 0], ["Au", "1c", 0.5, 0.5, 0]], "relaxed_in": "r²SCAN", "starting_structure": "a calculated one from the Alexandria database"}, "values": {"sites": {"Au": {"isomer_shift_mm_per_s": null, "quadrupole_splitting_mm_per_s": 0.02}}}, "ground_state": {"method": "r²SCAN", "program": "dft", "energy_above_hull_meV_per_atom": 54, "magnetic_order": "none"}, "notes_on_the_results": {"notes": ["The parameters are for atoms at rest. Velocities are for the γ ray of 77.3 keV. The splitting has the sign of eQVzz, for the ground level's tabulated quadrupole moment Q of +547 mb (Stone, IAEA, INDC(NDS)-0833, 2021).", "At Au the isomer shift comes out as +5.87 mm/s.", "At Au, a coarser mesh of k-points changes the quadrupole splitting by 0.01 mm/s.", "So its gradient, in 10²¹ V/m², isn't given as a value: Vzz = +0.23 along c and η = 0.", "By Löwdin's projections in the DFT code, Au's d orbitals hold 9.58 electrons, and dxy + dx²−y² − (dxz + dyz)/2 − dz² is 0.00, with z along the axis of Vzz. These counts move charge from anions to cations, so they compare only between sites with like neighbours, and to about 0.03 electron. A positive imbalance makes Vzz more positive, but uneven p orbitals, which aren't counted, often outweigh it.", "The isomer shift is against a source in Pt, from the density at the nucleus by a straight line that is fitted to the measured shifts of 12 sites. It misses those by nearly a fifth of their range, so the shift isn't given as a value.", "The remaining notes are on the crystal's structure and ground state.", "Another structure of this formula, one from Alexandria in space group P4/mmm too but with its atoms arranged differently, lies 39 meV per atom below the crystal."]}, "run_times": {"this_property": ["r²SCAN single point with electric field gradients (4 atoms, 13,872 k-points): 2.1 min on 4 vCPUs (Intel Xeon).", "r²SCAN single point with electric field gradients on a coarser k-mesh as a check (4 atoms, 5,184 k-points): 48 s on 4 vCPUs (Intel Xeon).", "r²SCAN single point (4 atoms, 2,744 k-points): 14 s on 4 vCPUs (AMD EPYC).", "Together these used 13 vCPU-minutes."]}}